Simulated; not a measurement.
{"formula": "K10PbHf3Mo12O48", "space_group": "R-3", "property": "Bader charges", "method": {"name": "r²SCAN, with Bader's analysis of the density", "program": "our DFT code", "known_error": "In our tests on over 100 crystals, our DFT code's and VASP's mean charges of an element differed by 0.01 e in the median, and by about 0.3 e at most, in perchlorates, where our DFT code's match a calculation with all the electrons."}, "notes": ["Sites are numbered by element in the order of the structure's list, and are given only where an element's atoms differ by 0.05 e or more.", "A Bader charge is not an oxidation state: in a salt it's usually smaller, and in an alloy it also counts how the atoms share the space.", "Our own script averages the atoms' charges, and gives any maximum of the density on a bond between two like atoms of a non-metal or metalloid to those atoms.", "The values leave out spin–orbit coupling.", "The remaining notes are on the crystal's structure and ground state.", "In a wide-gap oxide of Ti, V, Nb, Ta, Mo or W, the gap in r²SCAN is typically 0 to 15% below the measured edge of absorption, by our tests."], "structure": {"cell": {"a": 10.66, "c": 38.06}, "sites": [["K", "6c", 0, 0, 0.1185], ["K", "6c", 0, 0, 0.348], ["K", "18f", 0.0208, 0.4016, 0.2525], ["Pb", "3a", 0, 0, 0], ["Hf", "3b", 0, 0, 0.5], ["Hf", "6c", 0, 0, 0.251], ["Mo", "18f", 0.0121, 0.3707, 0.3695], ["Mo", "18f", 0.0277, 0.6054, 0.863], ["O", "18f", 0.0101, 0.3064, 0.6575], ["O", "18f", 0.0198, 0.7648, 0.153], ["O", "18f", 0.0078, 0.8366, 0.9538], ["O", "18f", 0.0265, 0.7493, 0.8833], ["O", "18f", 0.0302, 0.2296, 0.3877], ["O", "18f", 0.0668, 0.1805, 0.4686], ["O", "18f", 0.062, 0.1791, 0.7184], ["O", "18f", 0.0771, 0.1825, 0.2189]], "relaxed_in": "r²SCAN", "starting_structure": "a calculated one from the Materials Project"}, "values": {"mean_charges_e": {"K": 0.9, "Pb": 1.55, "Hf": 2.78, "Mo": 2.71, "O": -1.07}, "charges_of_unlike_sites_e": {"O1": -1.01, "O2": -0.97, "O3": -1.05, "O4": -0.96, "O5": -1.04, "O6": -1.17, "O7": -1.2, "O8": -1.17}, "mean_basin_volumes_Å3": {"K": 20.9, "Pb": 21.2, "Hf": 9.9, "Mo": 11.0, "O": 17.7}}, "ground_state": {"method": "r²SCAN", "program": "our DFT code", "energy_above_hull_meV_per_atom": 12, "magnetic_order": "none"}, "run_times": {"this_property": ["Our DFT code, r²SCAN single point with Bader charges (74 atoms, 36 k-points): 68 s on 16 vCPUs (Intel Xeon)."]}}